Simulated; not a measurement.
{"formula": "Y6AlSi2", "space_group": "Immm", "property": "relaxed structure and formation energy", "method": {"name": "r²SCAN", "program": "dft", "known_error": "On alloys and other crystals with few anions or none in our tests, it missed measured formation enthalpies by 0.05 eV per atom and volumes by 1.5% on average. Its competing phases and elements may have used any of our builds. Put on one zero, their energies agreed within 0.13 meV per atom in nine of ten, but about one magnetic run in fifty ended in another state."}, "notes": ["A learned potential took the relaxation's first steps, and DFT finished it. No distortion of lower symmetry was looked for, except any that an order of spins or orbitals brings, so the crystal may be unstable against one.", "The hull is built from a list of measured and predicted phases of these elements, in the same method. Most of those were relaxed by a learned potential and then loosely by DFT, which in a few left the potential's cell as it was.", "In our tests the cohesive energies of 22 transition metals missed by 0.4 eV per atom on average, and a compound carries its elements' errors in proportion.", "The states at the Fermi level are averaged over about 0.1 eV.", "A label such as Y1 counts that element's sites, in the structure's order.", "The formation energy is relative to hcp Y (ferromagnetic in r²SCAN, unlike the real metal; the moments lower that metal by about 40 meV per Y atom), fcc Al and diamond Si.", "Our list of phases has no other structure of this formula, so none was compared."], "caution": "Some of these results are doubtful; see the notes after them.", "structure": {"cell": {"a": 9.509, "b": 9.657, "c": 10.226}, "sites": [["Y", "8l", 0, 0.1985, 0.2424], ["Y", "8m", 0.2959, 0, 0.3222], ["Y", "8n", 0.2715, 0.1804, 0], ["Al", "2a", 0, 0, 0], ["Al", "2c", 0.5, 0.5, 0], ["Si", "4g", 0, 0.3657, 0], ["Si", "4j", 0.5, 0, 0.1161]], "relaxed_in": "r²SCAN", "before_relaxation": {"source": "a calculated one from the Alexandria database", "space_group": "Immm", "cell": {"a": 9.507, "b": 9.608, "c": 10.234}, "sites": [["Y", "8l", 0, 0.199, 0.2431], ["Y", "8m", 0.2955, 0, 0.3222], ["Y", "8n", 0.2721, 0.1815, 0], ["Al", "2a", 0, 0, 0], ["Al", "2c", 0.5, 0.5, 0], ["Si", "4g", 0, 0.3647, 0], ["Si", "4j", 0.5, 0, 0.1164]]}}, "values": {"formation_energy_eV_per_atom": -0.571, "energy_above_hull_meV_per_atom": 6, "cohesive_energy_eV_per_atom": 4.75, "band_gap_eV": 0.0, "states_at_fermi_level_per_eV_per_atom": 0.61, "unenhanced_sommerfeld_coefficient_mJ_per_K2_per_mol_of_atoms": 1.45, "density_g_per_cm3": 4.36, "volume_Å3_per_atom": 26.09, "magnetic_order": "ferromagnetic", "kind_of_order_is_decided_in_this_method": false, "net_moment_μB_per_formula_unit": 0.29, "dimensions_of_bonding": 3, "is_polar": false, "nearest_neighbours_Å": {"Si–Si": 2.37, "Y–Si": 2.87, "Y–Al": 3.11}, "neighbours": {"Y1": "2 Si at 2.96 and 3.25 Å, 2 Al at 3.13 and 3.26 Å and 9 Y at 3.50 to 3.83 Å", "Y2": "3 Si (1 at 2.87 and 2 at 2.96 Å), 1 Al at 3.35 Å and 9 Y at 3.50 to 3.73 Å", "Y3": "3 Si (2 at 3.03 and 1 at 3.14 Å), 2 Al at 3.11 and 3.77 Å and 9 Y at 3.48 to 3.73 Å", "Al1": "8 Y (4 at 3.11 and 4 at 3.13 Å)", "Al2": "12 Y (4 at 3.26, 4 at 3.35 and 4 at 3.77 Å) [icosahedron]", "Si1 and Si2": "1 Si at 2.37 to 2.59 Å and 8 Y at 2.87 to 3.25 Å"}, "shortest_distances_of_other_pairs_Å": {"Al–Si": 3.53}, "lowest_mixture_of_other_formulas": [{"formula": "Y5Si3", "space_group": "P6_3/mcm", "share_of_atoms": 0.55, "formation_energy_eV_per_atom": -0.784, "structure_is_from": "the Materials Project"}, {"formula": "Y12Al7Si", "space_group": "I4/mcm", "share_of_atoms": 0.318, "formation_energy_eV_per_atom": -0.458, "structure_is_from": "the Materials Project"}, {"formula": "Y", "share_of_atoms": 0.132}], "energy_above_that_mixture_meV_per_atom": 6}, "notes_on_the_results": {"notes": ["Its moments are too faint for the states to be ranked, so the kind of order isn't decided.", "DFT often gives a metal weak moments that the real one lacks, so this one's may not be real."]}, "run_times": {"relaxation_and_ground_state": ["The learned potential PET-MAD, first guess at the structure, which DFT may not use (18 atoms): 12 s on 4 vCPUs (Intel Xeon).", "r²SCAN single point, 2 runs (18 atoms, spin-polarised): 21 s (3×3×3 k-mesh) and 81 s (192 k-points) on 4 vCPUs (AMD EPYC).", "r²SCAN relaxation (18 atoms, 96 k-points, spin-polarised, 9 steps): 6 s on one H100 GPU.", "r²SCAN single point (18 atoms, 96 k-points, light settings): 18 s on 4 vCPUs (AMD EPYC).", "r²SCAN single point, 8 runs (18 atoms, 96 k-points, spin-polarised, light settings): 13 to 66 s each on 16 vCPUs (AMD EPYC), summing to 4.3 min.", "r²SCAN single point with band energies (18 atoms, 192 k-points, bands at 107 k-points, spin-polarised): 93 s on 16 vCPUs (AMD EPYC).", "Together these used 1.7 vCPU-hours and 6 s of an H100."]}}